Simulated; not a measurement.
{"formula": "SrLaCu2Si2", "space_group": "P-3m1", "property": "surface energy and work function", "of": {"face": "(0 0 0 1)", "termination": "half a plane of Sr, with CuSi at 2.29 Å beneath it as cut"}, "method": {"name": "r²SCAN on a slab", "program": "dft", "known_error": "In our r²SCAN tests, work functions were 0.2 eV too low on average and up to 0.7 (37 faces of 16 crystals), and five elements' mean surface energies within 21% of measurement; compounds' are untested."}, "notes": ["The surface stress is rough: in our test on one face of a metal, it went from 0.8 to 1.9 N/m with the mesh and the thickness.", "The cut leaves half of one plane on each side, and a face that ends in a whole plane can have very different values.", "The cut breaks 20.0 Sr–Cu (3.31 Å) and 20.0 Sr–Si (3.33 Å) bonds per nm², for the two new faces together.", "The slab is bare and stoichiometric. A learned potential (PET-OMat) chose its cut and starting positions, from which r²SCAN relaxed it. A reconstruction may have been missed, and no other thickness was tried."], "caution": "Some of these results are doubtful; see the notes after them.", "values": {"surface_energy_J_per_m2": 1.14, "work_function_eV": 1.69, "tensile_surface_stress_averaged_over_directions_N_per_m": 0.0, "outer_atoms_move_out_from_slab_middle_A": {"Sr": -0.37}}, "structure": {"cell": {"a": 4.162, "c": 8.847}, "sites": [["Sr", "1a", 0, 0, 0], ["La", "1b", 0, 0, 0.5], ["Cu", "2d", "1/3", "2/3", 0.2575], ["Si", "2d", "1/3", "2/3", 0.7394]], "relaxed_in": "r²SCAN", "starting_structure": "a calculated one from the Alexandria database", "slab": {"atoms": 24, "thickness_A": 17.7, "surface_cell": {"a": 4.16, "b": 7.21, "gamma": 90.0}}}, "ground_state": {"method": "r²SCAN", "program": "dft", "energy_above_hull_meV_per_atom": 9, "magnetic_order": "none"}, "notes_on_the_results": {"notes": ["Those differ slightly, which adds to the error of any difference between the runs, and can by itself fail a check."]}, "run_times": {"this_property": ["The learned potential PET-OMat, first guess at the structure, which DFT may not use (6 atoms): 8 s on 4 vCPUs (AMD EPYC).", "The learned potential PET-OMat, screening and relaxations of candidate slabs, 3 runs (at most 112 atoms): from 25 s (1 face) to 2.8 min (13 faces) on 16 vCPUs, summing to 3.9 min.", "r²SCAN relaxation in a fixed cell, 3 runs (cell with vacuum): from 29 s (24 atoms, 45 k-points, 4 steps) to 90 s (24 atoms, 45 k-points, 5 steps) on 16 vCPUs, summing to 2.7 min.", "r²SCAN single point, 3 runs: from 23 s (12 atoms, 832 k-points) to 92 s (30 atoms, 65 k-points, cell with vacuum) on 16 vCPUs, summing to 3.1 min.", "r²SCAN single point, 2 runs (6 atoms): 95 s (1,560 k-points) and 99 s (1,638 k-points) on 4 vCPUs (Intel Xeon).", "r²SCAN single point (24 atoms, 104 k-points, cell with vacuum): 73 s on 16 vCPUs (Intel Xeon).", "Together these used 3.2 vCPU-hours.", "These runs were for 3 cuts of its faces together."]}}